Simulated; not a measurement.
{"formula": "Pt5Zn", "space_group": "C2/m", "property": "orbital make-up of the electronic states", "method": {"name": "r²SCAN, with Löwdin's projections of the states", "program": "our DFT code", "known_error": "In our tests on 61 crystals, our DFT code and VASP agreed within 0.05 eV on a centre and 1 point on a share nine times in ten, but another choice of orbitals often changes a share by 10 to 60% of itself, and typically moves a centre by 0.1 eV, or by 0.3 for an early metal's d and 0.7 for a metal's p."}, "notes": ["Our DFT code projects the states on free atoms' orbitals, made orthogonal by Löwdin's method, and our own script averages over energy, so counts and shares are approximate.", "A shell's centre is the mean energy of the middle 80% of its filled states, over all its element's atoms, and its marks are the means around their 10% and 90% points. Its count includes its share of the bonds, so a formally empty shell has one too.", "In our tests against measurement (in arXiv:1505.05245 and arXiv:2007.11150), r²SCAN put the d states of Zn and Cd 1.6 to 3.2 eV too high.", "Energies are from the Fermi level, and states are counted down to −12 eV, or −17 for Zn 3d. A shell may have gaps between its marks, so its centre is a mean and needn't be a level. Weight in a distant band can pull a mark far out, and the centre too.", "Densities of states are of both spins, and are converged to about 5%, except beside narrow peaks and in dips. Those at the Fermi level are averaged over about 0.1 eV, so beside a steep edge they take in its tail.", "The rest of the states lies in shells that aren't named, such as most elements' outer s, or in no orbital, as between the atoms. Most metals' empty p shells aren't projected on, so their neighbours' counts and shares take in part of that weight.", "These states are calculated without spin–orbit coupling, which would split Pt 5d."], "values": {"filled_shells": {"Pt 5d": {"electrons_per_atom": 9.0, "centre_eV": -3.37, "lower_mark_eV": -6.1, "upper_mark_eV": -0.8}, "Zn 3d": {"electrons_per_atom": 10.0, "centre_eV": -7.25, "lower_mark_eV": -7.6, "upper_mark_eV": -6.0}}, "states_at_the_fermi_level_per_eV_per_atom": 0.94, "mean_states_per_eV_per_atom_in_ranges_from_the_fermi_level": {"−1.5 to 0 eV": 1.14, "−0.3 to 0 eV": 0.95, "0 to 0.3 eV": 0.82, "0 to 1.5 eV": 0.44}, "shares_at_the_fermi_level_percent": {"Pt 5d": 92, "the rest": 7}, "states_at_the_fermi_level_per_eV_per_atom_of_its_element": {"Pt 5d": 1.05, "Zn 3d": 0.009}}, "structure": {"cell": {"a": 12.07, "b": 2.774, "c": 5.524, "beta": 103.73}, "sites": [["Pt", "2a", 0, 0, 0], ["Pt", "4i", 0.3335, 0, 0.6678], ["Pt", "4i", 0.3407, 0, 0.176], ["Zn", "2c", 0, 0, 0.5]], "relaxed_in": "r²SCAN", "starting_structure": "a calculated one from the Alexandria database"}, "ground_state": {"method": "r²SCAN", "program": "our DFT code", "energy_above_hull_meV_per_atom": 20, "magnetic_order": "none"}, "notes_on_the_results": {"notes": ["Within 1.5 eV of the Fermi level the density of states, per eV and atom and averaged over about 0.1 eV, is highest (1.52) at −1.30 eV. Within 1.5 eV of the Fermi level it is lowest (0.26) at the upper end of that range.", "The remaining notes are on the crystal's structure and ground state.", "The crystal lies 20 meV per atom above another structure of this formula, one from Alexandria in space group Cmmm."]}, "run_times": {"this_property": ["Our DFT code, r²SCAN single point with density of states (6 atoms, 1,183 k-points, 6,912-point k-mesh for the density of states): 74 s on 16 vCPUs (Intel Xeon)."]}}